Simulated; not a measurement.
{"formula": "KNa2AlP2", "space_group": "Ibam", "property": "refractive index and optical absorption", "method": {"name": "r²SCAN+rVV10 by independent particles, moved to HSE06's gap, without excitons, local fields, phonons or spin–orbit coupling", "program": "dft", "known_error": "In our tests on 54 crystals with direct gaps over 1.2 eV, it missed the refractive index measured below the gap by 3% on average, while Abbe numbers were about a quarter too high, and absorption near the edge was often only half the measured."}, "notes": ["The onsets share the error of HSE06's gap. In our tests on 150 semiconductors to which it gave 1 to 4 eV, HSE06 missed the measured gap by 0.3 eV on average, and was up to about 1 eV too narrow in ionic ones.", "The remaining notes are on the crystal's structure and ground state.", "The gap in r²SCAN+rVV10 is typically 20 to 30% too narrow, by our tests."], "caution": "Some of these results are doubtful; see the notes after them.", "values": {"refractive_index_at_long_wavelengths": 2.44, "electronic_permittivity": 5.96, "refractive_index_at_589_nm": 2.81, "refractive_index_at_589_nm_by_polarisation": {"along a": 2.64, "along b": 2.89, "along c": 2.9}, "birefringence_at_long_wavelengths": 0.149, "birefringence_at_589_nm": 0.257, "abbe_number": null, "onset_of_direct_absorption_at_1_per_μm_eV": 2.24, "onset_above_band_gap_eV": 0.43, "onset_of_direct_absorption_at_10_per_μm_eV": 2.71, "direct_absorption_at_589_nm_per_μm": 0.0064, "efficiency_of_an_ideal_solar_cell_0.5_μm_thick_by_direct_absorption_percent": 14.0}, "structure": {"cell": {"a": 7.714, "b": 12.462, "c": 6.183}, "sites": [["K", "4a", 0, 0, 0.25], ["Na", "8j", 0.1567, 0.3016, 0], ["Al", "4b", 0.5, 0, 0.25], ["P", "8j", 0.1742, 0.6026, 0]], "relaxed_in": "r²SCAN+rVV10", "starting_structure": "a calculated one from the Open Quantum Materials Database"}, "ground_state": {"method": "r²SCAN+rVV10", "program": "dft", "energy_above_hull_meV_per_atom": 67, "magnetic_order": "none"}, "notes_on_the_results": {"notes": ["Every transition is moved up by 0.34 eV, which makes the least direct gap 1.93 eV, as in HSE06. The band gap in HSE06 is 1.81 eV, and without phonons nothing is absorbed between the two.", "The transition across r²SCAN+rVV10's least direct gap, at Γ, is forbidden or nearly so: its Kane energy 2|p|²/m is under 0.01 eV. The first transition at that point whose mean Kane energy is 1 eV or more lies 0.22 eV higher.", "Direct absorption that is under 1 per μm, but can still matter in a thick piece, begins at the least direct gap of 1.93 eV.", "Some polarisation reaches 1 per μm at 2.17 eV, and at 2.40 eV all of them do, a spread of 0.23 eV. By axis, it is first reached at 2.40 eV along a, 2.29 eV along b and 2.17 eV along c.", "Up to 9 eV, the mean ε₂, smoothed by 0.1 eV, has peaks of 7.4 at 3.7 eV and 9.3 at 4.7 eV.", "Light of 589 nm lies above the direct gap, so the index there is the real part of a complex one, which we haven't tested and which can change fast with the wavelength. The mean index rises by 0.4210 from 656 to 486 nm, for an Abbe number of 4.3, which doesn't count, since the crystal absorbs at or near those wavelengths.", "Sunlight (AM1.5G) offers 19.4 mA/cm² above the band gap of 1.81 eV, of which a film 500 nm thick on a mirror, with no reflection at its front, absorbs 10.2 by direct transitions. With only the radiative loss of a perfect absorber with that gap, a film's efficiency would be 14.0%."]}, "run_times": {"this_property": ["HSE06 single point with band energies (12 atoms, 75 k-points, bands at 8 k-points): 22 s on 16 vCPUs (Intel Xeon).", "r²SCAN+rVV10 single point with independent-particle optics (12 atoms, 72 k-points, 36-point k-mesh for the optics, 95 bands, k·p interpolation between the k-points): 62 s on 4 vCPUs (Intel Xeon).", "r²SCAN+rVV10 single point with independent-particle optics (12 atoms, 72 k-points, 1 k-point for the optics, 22 empty bands): 32 s on 4 vCPUs (Intel Xeon).", "Together these used 12 vCPU-minutes."]}}